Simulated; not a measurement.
{"formula": "NaCl", "space_group": "Fm-3m", "property": "electronic permittivity and Born charges", "method": {"name": "HSE06 perturbation theory, with the ions held, on the structure from r²SCAN", "program": "dft", "known_error": "In our tests of HSE06 on 19 crystals without moments, the electronic permittivity was typically 2% from the measured one, and at worst 35% too low."}, "notes": ["The indices and the reflectance, at normal incidence, hold well below the gap and above the vibrations, and the polarisability is by Clausius and Mossotti's relation.", "The structure's stability wasn't tested in HSE06.", "The remaining notes are on the crystal's structure and ground state.", "The gap of a halide in r²SCAN is typically 25 to 35% too narrow, by our tests."], "structure": {"cell": {"a": 5.608}, "sites": [["Na", "4a", 0, 0, 0], ["Cl", "4b", 0.5, 0.5, 0.5]], "relaxed_in": "r²SCAN", "starting_structure": "a measured one from the Crystallography Open Database"}, "values": {"electronic_permittivity": 2.4, "refractive_index": 1.55, "principal_refractive_indices": [1.548, 1.548, 1.548], "birefringence": 0.0, "reflectance_below_the_gap": 0.046, "electronic_polarisability_Å3_per_formula_unit": 3.34, "electronic_permittivity_tensor": [[2.4, 0, 0], [0, 2.4, 0], [0, 0, 2.4]], "born_charges_e": [{"site": "Na", "mean": 1.09}, {"site": "Cl", "mean": -1.09}]}, "measured": ["The measured electronic permittivity is 2.34 (quoted by Onishi and Fu, arXiv:2406.06783, 2024).", "The measured refractive index is 1.527, for light of 1.768 μm, at 293 K (quoted by Durvasula and Murarka, GACIAC HB-84-01, 1984).", "An index that is measured with visible or near-infrared light lies above its long-wavelength limit, and the more so the nearer the light is to the gap.", "Measured: electronic permittivity 2.25 (table mostly at 300 K).", "Measured: electronic permittivity 2.34.", "Measured: refractive index 1.544 (halite, cubic, at 589 nm).", "Measured: refractive index 1.49 (infrared).", "Measured: refractive index 1.54 (visible)."], "ground_state": {"method": "r²SCAN", "program": "dft", "energy_above_hull_meV_per_atom": 0, "magnetic_order": "none"}, "run_times": {"this_property": ["HSE06 single point (2 atoms, 4×4×4 k-mesh): 5 s on 16 vCPUs (AMD EPYC).", "HSE06 DFPT permittivity and Born charges with their ground state (2 atoms, 4×4×4 k-mesh, 4×4×4 k-mesh for the field's response in a reduced basis, 8×8×8 k-mesh for the sum of the electric susceptibility, 3×3×3 k-mesh for the exact exchange in that response): 19 s on 16 vCPUs (AMD EPYC).", "Together these used 6.4 vCPU-minutes."]}}